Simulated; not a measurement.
{"formula": "Y2GeO5", "space_group": "P2_1/c", "property": "electric field gradients and quadrupole couplings", "method": {"name": "r²SCAN", "program": "dft", "known_error": "In our tests on 74 crystals, 83 quadrupole couplings of various elements lay typically 10% from the measured ones, and within 25% four times in five, though small ones can be far off."}, "notes": ["The gradients are for atoms at rest. Vzz is the tensor's principal value of largest size. A coupling is the size of eQVzz/h, for the isotope's tabulated quadrupole moment Q (Stone, IAEA, INDC(NDS)-0833, 2021). A site's number counts its element's sites in the structure's order.", "The remaining notes are on the crystal's structure and ground state.", "The gap in r²SCAN is typically 20 to 30% too narrow, by our tests."], "caution": "Some of these results are doubtful; see the notes after them.", "structure": {"cell": {"a": 9.33, "b": 6.914, "c": 6.77, "beta": 99.67}, "sites": [["Y", "4e", 0.0303, 0.1193, 0.2299], ["Y", "4e", 0.3496, 0.142, 0.9911], ["Ge", "4e", 0.2993, 0.6009, 0.9911], ["O", "4e", 0.105, 0.1206, 0.918], ["O", "4e", 0.1092, 0.6462, 0.9743], ["O", "4e", 0.2817, 0.0673, 0.2877], ["O", "4e", 0.3617, 0.0717, 0.6724], ["O", "4e", 0.4017, 0.691, 0.4921]], "relaxed_in": "r²SCAN", "starting_structure": "a calculated one from the Alexandria database"}, "values": {"sites": {"Y1": {"Vzz_1e21_V_per_m2": -11.7, "asymmetry": 0.23}, "Y2": {"Vzz_1e21_V_per_m2": 7.05, "asymmetry": 0.98}, "Ge": {"Vzz_1e21_V_per_m2": 8.19, "asymmetry": 0.77, "isotope": "73Ge", "quadrupole_coupling_size_MHz": 38.8, "highest_NQR_line_MHz": 6.15}, "O1": {"Vzz_1e21_V_per_m2": 1.34, "asymmetry": 0.43, "Vzz_axis": "at 47° to its shortest bond (to Y)", "isotope": "17O", "quadrupole_coupling_size_MHz": 0.827, "highest_NQR_line_MHz": 0.24}, "O2": {"Vzz_1e21_V_per_m2": 7.35, "asymmetry": 0.35, "Vzz_axis": "towards a neighbouring Ge", "isotope": "17O", "quadrupole_coupling_size_MHz": 4.55, "highest_NQR_line_MHz": 1.33}, "O3": {"Vzz_1e21_V_per_m2": 6.98, "asymmetry": 0.13, "Vzz_axis": "towards a neighbouring Ge", "isotope": "17O", "quadrupole_coupling_size_MHz": 4.32, "highest_NQR_line_MHz": 1.29}, "O4": {"Vzz_1e21_V_per_m2": 8.63, "asymmetry": 0.18, "Vzz_axis": "towards a neighbouring Ge", "isotope": "17O", "quadrupole_coupling_size_MHz": 5.34, "highest_NQR_line_MHz": 1.59}, "O5": {"Vzz_1e21_V_per_m2": 10.8, "asymmetry": 0.2, "Vzz_axis": "towards a neighbouring Ge", "isotope": "17O", "quadrupole_coupling_size_MHz": 6.66, "highest_NQR_line_MHz": 1.98}}}, "ground_state": {"method": "r²SCAN", "program": "dft", "energy_above_hull_meV_per_atom": 0, "magnetic_order": "none"}, "notes_on_the_results": {"notes": ["By Löwdin's projections, O2's p orbital along the axis of Vzz holds 1.56 electrons, and the two across it 1.75 each on average; O4's p orbital along the axis of Vzz holds 1.55 electrons, and the two across it 1.76 each on average; O5's p orbital along the axis of Vzz holds 1.52 electrons, and the two across it 1.77 each on average. These counts move charge from anions to cations, so they compare only between sites with like neighbours, and to about 0.03 electron. In our tests such counts followed large changes of a gradient, but not always those of about 10%.", "Where the asymmetry is near 1, Vzz's sign and axis say little."]}, "run_times": {"this_property": ["r²SCAN single point with electric field gradients (32 atoms, 90 k-points): 14 s on 16 vCPUs (AMD EPYC).", "r²SCAN single point (32 atoms, 90 k-points): 21 s on 16 vCPUs (AMD EPYC).", "Together these used 9.3 vCPU-minutes."]}}